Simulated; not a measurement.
{"formula": "K4UO5", "space_group": "P-1", "property": "Bader charges", "method": {"name": "r²SCAN, with Bader's analysis of the density", "program": "our DFT code", "known_error": "In our tests on over 100 crystals, our DFT code's and VASP's mean charges of an element differed by 0.01 e in the median, and by about 0.3 e at most, in perchlorates, where our DFT code's match a calculation with all the electrons."}, "notes": ["Sites are numbered by element in the order of the structure's list, and are given only where an element's atoms differ by 0.05 e or more.", "A Bader charge is not an oxidation state: in a salt it's usually smaller, and in an alloy it also counts how the atoms share the space.", "Our own script averages the atoms' charges, and gives any maximum of the density on a bond between two like atoms of a non-metal or metalloid to those atoms.", "The values leave out spin–orbit coupling.", "The remaining notes are on the crystal's structure and ground state.", "Where empty 5f levels set the gap, that in r²SCAN can be far narrower than a hybrid functional's, and we haven't tested it against measurement.", "With spin–orbit coupling a gap in r²SCAN is usually too narrow, so it needn't be nearer the real one than the gap without."], "caution": "The crystal's structure or ground state is in some doubt; see the notes after the results.", "structure": {"cell": {"a": 6.451, "b": 6.474, "c": 9.714, "alpha": 108.86, "beta": 101.41, "gamma": 102.36}, "sites": [["K", "1a", 0, 0, 0], ["K", "1f", 0.5, 0, 0.5], ["K", "2i", 0.0008, 0.1979, 0.4031], ["K", "2i", 0.4813, 0.1963, 0.9034], ["K", "2i", 0.4963, 0.6113, 0.6973], ["U", "2i", 0.0055, 0.5949, 0.1963], ["O", "2i", 0.1814, 0.4305, 0.0352], ["O", "2i", 0.198, 0.2554, 0.6931], ["O", "2i", 0.1984, 0.716, 0.8415], ["O", "2i", 0.2068, 0.9077, 0.2362], ["O", "2i", 0.2113, 0.592, 0.3896]], "relaxed_in": "r²SCAN", "starting_structure": "a calculated one from the Materials Project"}, "values": {"mean_charges_e": {"K": 0.83, "U": 2.89, "O": -1.24}, "charges_of_unlike_sites_e": {"O1": -1.24, "O2": -1.25, "O3": -1.22, "O4": -1.22, "O5": -1.27}, "mean_basin_volumes_Å3": {"K": 19.9, "U": 14.7, "O": 17.0}}, "ground_state": {"method": "r²SCAN", "program": "our DFT code", "energy_above_hull_meV_per_atom": 0, "magnetic_order": "none"}, "notes_on_the_results": {"notes": ["The remaining notes are on the crystal's structure and ground state.", "Learned potentials relaxed some other structures of this formula and put them higher, and DFT didn't calculate them, so one may still be lower."]}, "run_times": {"this_property": ["Our DFT code, r²SCAN single point with Bader charges (20 atoms, 120 k-points): 20 s on 16 vCPUs (AMD EPYC)."]}}